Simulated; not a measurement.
{"material": "amorphous C₆₃Si₁₆H₁₄N₇ at 2.438 g/cm³", "nominal_atomic_percent": {"C": 63.0, "H": 14.0, "N": 7.0, "Si": 16.0}, "how_its_cells_were_made": "Learned potentials (NEPs) cooled 6 melts of about 112 atoms (starting temperature 3900 to 4000 K) at 8.8 to 35 K/ps, at the stated density. Of several coolings of each, the amorphous one of lowest energy was annealed by the learned potential PET-MAD. The amorphous ones were 4 from NEP89. VASP, in r²SCAN+rVV10 without spin, then relaxed each glass's atoms at 0 K. Springs hindered gas molecules from forming while it was hot. The density is an input. So fast a quench leaves far more dangling bonds than a real film has, and the composition may really crystallise or unmix.", "cell": "Number 2 of 4. One cell's values scatter about the glass's.", "atoms_in_the_cell": {"C": 69, "H": 15, "N": 7, "Si": 18}, "structure": {"method": "A learned potential's quench, last relaxed in r²SCAN+rVV10 by our DFT code.", "cubic_cell_side_angstrom": 9.953, "positions_angstrom": {"C": [[9.74, 8.07, 7.57], [6.06, 8.78, 9.69], [7.51, 8.15, 6.41], [6.37, 9.52, 0.81], [2.14, 4.13, 5.3], [6.14, 0.25, 6.29], [9.94, 9.55, 7.13], [7.82, 1.4, 0.75], [7.74, 0.02, 1.12], [0.82, 4.77, 5.2], [2.91, 7.82, 5.1], [4.72, 4.45, 8.5], [5.54, 0.25, 1.87], [6.04, 2.8, 6.85], [4.37, 4.21, 6.11], [2.22, 2.37, 0.35], [3.07, 1.66, 8.01], [3.66, 6.43, 9.54], [5.59, 1.71, 1.46], [4.79, 2.74, 1.95], [9.07, 6.37, 5.87], [5.96, 4.21, 4.23], [3.91, 2.28, 3.07], [2.5, 1.42, 1.28], [9.9, 3.39, 1.98], [6.85, 6.26, 5.08], [7.38, 9.57, 6.55], [2.73, 1.74, 2.68], [0.93, 7.11, 0.06], [5.22, 3.92, 9.77], [2.08, 2.12, 8.86], [2.82, 5.55, 7.36], [9.63, 3.25, 6.23], [0.46, 5.88, 5.87], [4.09, 7.24, 5.42], [5.57, 1.57, 6.38], [7.52, 3.94, 9.09], [5.97, 5.65, 4.06], [9.02, 9.18, 0.97], [8.13, 5.77, 5.07], [3.03, 2.0, 6.65], [5.06, 3.85, 7.25], [0.84, 2.81, 6.86], [6.63, 2.1, 0.57], [5.21, 7.98, 5.7], [7.19, 3.57, 6.29], [1.65, 1.36, 3.61], [0.88, 2.51, 8.23], [6.5, 7.4, 5.8], [7.24, 3.59, 4.65], [2.02, 2.82, 6.14], [8.69, 0.3, 6.48], [8.56, 3.27, 8.36], [4.1, 1.52, 5.73], [0.18, 0.21, 0.78], [4.83, 3.61, 4.81], [6.49, 3.27, 9.75], [8.44, 4.5, 4.33], [5.06, 9.34, 5.87], [3.87, 0.03, 5.47], [9.71, 3.78, 4.82], [4.57, 3.89, 1.07], [9.68, 2.75, 8.97], [3.73, 5.49, 8.42], [8.49, 3.35, 6.95], [8.76, 7.51, 6.62], [3.11, 4.77, 6.23], [4.29, 2.4, 4.47], [2.78, 9.21, 5.01]], "H": [[2.62, 8.38, 7.95], [4.54, 9.84, 2.07], [6.89, 8.64, 8.99], [2.08, 7.19, 4.82], [6.33, 6.32, 9.32], [2.55, 4.0, 4.29], [1.98, 1.53, 4.64], [4.95, 6.01, 4.05], [0.84, 9.59, 6.43], [7.34, 2.56, 4.29], [3.98, 1.2, 8.4], [0.28, 0.2, 7.98], [4.16, 6.19, 5.47], [6.93, 4.6, 6.54], [8.6, 1.3, 6.88]], "N": [[9.81, 6.5, 2.64], [5.05, 6.78, 1.68], [1.92, 8.48, 2.34], [7.32, 7.97, 2.92], [9.73, 9.07, 3.92], [2.3, 5.4, 2.03], [7.58, 5.49, 1.55]], "Si": [[1.9, 9.6, 0.93], [8.92, 4.95, 2.5], [1.13, 6.44, 7.45], [3.83, 5.57, 1.28], [6.52, 6.49, 2.48], [9.04, 8.07, 2.65], [1.34, 6.87, 1.87], [0.43, 5.34, 9.4], [1.47, 9.46, 3.72], [9.24, 7.82, 9.48], [2.49, 7.91, 9.37], [8.77, 0.47, 4.47], [0.08, 2.38, 3.55], [9.54, 1.98, 0.68], [1.48, 4.04, 1.08], [7.0, 9.68, 3.01], [8.06, 5.61, 9.78], [5.26, 7.2, 0.0]]}}, "density": {"method": "It's an input.", "g_per_cm3": 2.44}, "pressure": {"method": "The static pressure at that density, in r²SCAN+rVV10 by our DFT code.", "known_error": "It was within 1.5 GPa of VASP's in 19 films. It depends on the quench, and isn't a prediction of a deposited film's stress.", "gpa": 5.0}, "thermal_conductivity": {"method": "Calculated by the harmonic theory of Allen and Feldman, in r²SCAN+rVV10 without spin, by our plane-wave PAW DFT code. That relaxed the cell's atoms again at its volume, to 0.003 eV/Å, and found its force constants by perturbation theory, at 500 eV and the k-point (¼, ¼, ¼). They were interpolated to 4×4×4 wavevectors. The long-ranged forces of the Born charges are left out in this cell, where the filled and empty levels at that k-point, which may be a defect's, lie within 0.5 eV, and the levels there are smeared by 0.05 eV. A mode's diffusivity sums its couplings to the others by the heat flux, and we gave that sum's delta function a Gaussian's standard deviation of 2.3 meV, which is four spacings of the lower half of the modes. The modes have Bose–Einstein statistics, and the structure is frozen at every temperature. Anharmonicity, the long free paths of sound waves, any electrons' heat and a film's interfaces are left out.", "known_error": "It failed its check, and can read far too low. For 17 films of silicon nitride, silicon and carbon at room temperature, it gave a median 0.7 of the measured value, and 0.4 to 1.0 for eight in ten. It told them apart no better than one constant does. Hydrogenated silicon came out at a third of the measured value, and a bulk diamond-like carbon at under a tenth. Three carbon films read 0.8 to 1.5 at room temperature, and 0.4 to 0.9 at 100 K.", "cautions": ["Some of these results are doubtful; see the notes after them."], "at_300_k_w_per_m_k": 1.16, "along_x_y_and_z_at_300_k_w_per_m_k": [1.38, 1.18, 0.924], "by_temperature_w_per_m_k": {"100 K": 0.399, "150 K": 0.651, "200 K": 0.861, "250 K": 1.03, "300 K": 1.16, "400 K": 1.35, "500 K": 1.46, "600 K": 1.54}, "notes_on_the_results": {"cautions": ["In this cell, halving or doubling the Gaussian changes the value at 100 K by 13%."]}}, "notes_on_the_results": {"remarks": ["2 of the 6 melts ended with crystallites or stacked layers, and are left out."]}, "run_times": ["r²SCAN+rVV10 relaxation, perturbation theory and Allen–Feldman sums in our DFT code (109 atoms): 457 s on 16 vCPUs (AMD EPYC)."]}